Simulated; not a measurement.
{"formula": "Sc5Ge3", "space_group": "I4/mcm", "property": "a calculation that gave no result", "of": {"calculation": "magnetocrystalline anisotropy", "settings": {"functional": "r2SCAN", "self-consistent": false}}, "method": {"name": "magnetocrystalline anisotropy, for the crystal as relaxed in r²SCAN", "program": "dft"}, "caution": "The crystal's structure or ground state is in some doubt; see the notes after the results.", "structure": {"cell": {"a": 7.21, "c": 12.445}, "sites": [["Sc", "4c", 0, 0, 0], ["Sc", "16l", 0.1601, 0.6601, 0.147], ["Ge", "4a", 0, 0, 0.25], ["Ge", "8h", 0.3586, 0.8586, 0]], "relaxed_in": "r²SCAN", "starting_structure": "a calculated one from the Alexandria database"}, "ground_state": {"method": "r²SCAN", "program": "dft", "energy_above_hull_meV_per_atom": 90, "magnetic_order": "ferromagnetic", "kind_of_order_is_decided_in_this_method": false}, "notes_on_the_results": {"notes": ["The anisotropy is not settled, since the spins' response to spin–orbit coupling could not be solved.", "The remaining notes are on the crystal's structure and ground state.", "The crystal lies 90 meV per atom above another structure of this formula, one from the Materials Project in space group P6_3/mcm.", "The magnetic order is undecided, since a rougher run with opposed spins, which are slight within the atomic spheres, ended near or below parallel spins and wasn't followed up. DFT often gives a metal weak moments that the real one lacks, so this one's may not be real."]}, "run_times": {"this_calculation": ["r²SCAN single point with force-theorem magnetic anisotropy, stopped by an error (16 atoms, 5×5×5 k-mesh, spin-polarised): 25 s on 16 vCPUs (AMD EPYC)."]}}